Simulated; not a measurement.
{"formula": "Nb2Ir2GeSi", "space_group": "Pm", "property": "relaxed structure and formation energy", "method": {"name": "r²SCAN", "program": "dft", "known_error": "On alloys and other crystals with few anions or none in our tests, it missed measured formation enthalpies by 0.05 eV per atom and volumes by 1.5% on average. Its competing phases and elements may have used any of our builds. Put on one zero, their energies agreed within 0.13 meV per atom in nine of ten, but about one magnetic run in fifty ended in another state."}, "notes": ["A learned potential took the relaxation's first steps, and DFT finished it. No distortion of lower symmetry was looked for, except any that an order of spins or orbitals brings, so the crystal may be unstable against one.", "The values with spin–orbit coupling rest on a further run, with no atom moved. All the others leave it out.", "The hull is built from a list of measured and predicted phases of these elements, in the same method. Most of those were relaxed by a learned potential and then loosely by DFT, which in a few left the potential's cell as it was.", "In our tests the cohesive energies of 22 transition metals missed by 0.4 eV per atom on average, and a compound carries its elements' errors in proportion.", "A label such as Nb1 counts that element's sites, in the structure's order.", "The formation energy is relative to bcc Nb, fcc Ir, diamond Ge and diamond Si.", "Our list of phases has no other structure of this formula, so none was compared.", "In an intermetallic compound, boride, carbide or silicide of a transition metal, the gap in r²SCAN can be too wide as well as too narrow."], "values": {"formation_energy_eV_per_atom": -0.786, "energy_above_hull_meV_per_atom": 45, "cohesive_energy_eV_per_atom": 6.73, "band_gap_eV": 0.74, "gap_is_direct": false, "least_direct_gap_eV": 1.12, "density_g_per_cm3": 10.56, "volume_Å3_per_atom": 17.58, "magnetic_order": "none", "formation_energy_with_spin_orbit_eV_per_atom": -0.782, "band_gap_with_spin_orbit_eV": 0.72, "least_direct_gap_with_spin_orbit_eV": 1.06, "dimensions_of_bonding": 3, "is_polar": true, "nearest_neighbours_Å": {"Ir–Si": 2.54, "Nb–Ir": 2.54, "Ir–Ge": 2.58}, "neighbours": {"Nb1": "4 Ir (2 at 2.55 and 2 at 2.56 Å), 5 Si (1 at 2.96 and 4 at 2.97 Å) and 1 Ge at 2.99 Å", "Nb2 and Nb8": "4 Ir at 2.57 to 2.60 Å, 2 Si at 2.97 to 2.99 Å and 4 Ge at 2.97 to 2.99 Å", "Nb3 and Nb5": "4 Ir at 2.55 to 2.63 Å, 3 Si at 2.96 to 2.98 Å and 3 Ge at 2.97 to 3.00 Å", "Nb4 and Nb6": "4 Ir at 2.54 to 2.61 Å, 2 Ge at 2.96 to 2.98 Å and 4 Si at 2.97 to 2.98 Å", "Nb7": "4 Ir (2 at 2.58 and 2 at 2.59 Å), 5 Ge (4 at 2.98 and 1 at 3.00 Å) and 1 Si at 2.98 Å", "Ir1, Ir2 and Ir6": "4 Nb at 2.54 to 2.59 Å, 3 Si at 2.55 to 2.57 Å and 1 Ge at 2.61 to 2.62 Å", "Ir3": "4 Ge at 2.58 Å and 4 Nb (2 at 2.58, 1 at 2.59 and 1 at 2.60 Å)", "Ir4, Ir7 and Ir8": "4 Nb at 2.55 to 2.61 Å, 2 Si at 2.55 to 2.56 Å and 2 Ge at 2.60 to 2.61 Å", "Ir5": "1 Si at 2.54 Å, 4 Nb (3 at 2.57 and 1 at 2.63 Å) and 3 Ge (2 at 2.59 and 1 at 2.60 Å)", "Ge1, Ge2, Ge3 and Ge4": "4 Ir at 2.58 to 2.62 Å and 6 Nb at 2.96 to 3.00 Å", "Si1, Si2, Si3 and Si4": "4 Ir at 2.54 to 2.57 Å and 6 Nb at 2.96 to 2.99 Å"}, "lowest_mixture_of_other_formulas": [{"formula": "NbIrGe", "space_group": "F-43m", "share_of_atoms": 0.5, "formation_energy_eV_per_atom": -0.727, "structure_is_from": "Alexandria"}, {"formula": "NbIrSi", "space_group": "Pnma", "share_of_atoms": 0.5, "formation_energy_eV_per_atom": -0.933, "structure_is_from": "the Materials Project"}], "energy_above_that_mixture_meV_per_atom": 45}, "structure": {"cell": {"a": 10.31, "b": 4.208, "c": 10.312, "beta": 109.46}, "sites": [["Nb", "1a", 0, 0, 0], ["Nb", "1a", 0.2485, 0, 0.7506], ["Nb", "1a", 0.4975, 0, 0.497], ["Nb", "1a", 0.7507, 0, 0.2496], ["Nb", "1b", 0.1243, 0.5, 0.3738], ["Nb", "1b", 0.3743, 0.5, 0.1236], ["Nb", "1b", 0.6254, 0.5, 0.8754], ["Nb", "1b", 0.8725, 0.5, 0.6242], ["Ir", "1a", 0.0011, 0, 0.2474], ["Ir", "1a", 0.2468, 0, 0.9997], ["Ir", "1a", 0.4993, 0, 0.7495], ["Ir", "1a", 0.7447, 0, 0.4958], ["Ir", "1b", 0.1228, 0.5, 0.6282], ["Ir", "1b", 0.3731, 0.5, 0.3694], ["Ir", "1b", 0.6287, 0.5, 0.1276], ["Ir", "1b", 0.8771, 0.5, 0.8773], ["Ge", "1a", 0.5, 0, 0.0001], ["Ge", "1a", 0.7491, 0, 0.7492], ["Ge", "1a", 0.9986, 0, 0.4994], ["Ge", "1b", 0.3734, 0.5, 0.6237], ["Si", "1a", 0.2491, 0, 0.2482], ["Si", "1b", 0.1237, 0.5, 0.875], ["Si", "1b", 0.6237, 0.5, 0.3731], ["Si", "1b", 0.8757, 0.5, 0.1248]], "relaxed_in": "r²SCAN", "before_relaxation": {"source": "a calculated one from the Open Quantum Materials Database", "space_group": "Pm", "cell": {"a": 10.373, "b": 4.234, "c": 10.376, "beta": 109.46}, "sites": [["Nb", "1a", 0, 0, 0], ["Nb", "1a", 0.2485, 0, 0.7507], ["Nb", "1a", 0.4973, 0, 0.4966], ["Nb", "1a", 0.7508, 0, 0.2496], ["Nb", "1b", 0.1243, 0.5, 0.3736], ["Nb", "1b", 0.3742, 0.5, 0.1235], ["Nb", "1b", 0.6256, 0.5, 0.8756], ["Nb", "1b", 0.8725, 0.5, 0.624], ["Ir", "1a", 0.0011, 0, 0.2472], ["Ir", "1a", 0.2466, 0, 0.9996], ["Ir", "1a", 0.4995, 0, 0.7495], ["Ir", "1a", 0.7445, 0, 0.4955], ["Ir", "1b", 0.1229, 0.5, 0.6283], ["Ir", "1b", 0.3729, 0.5, 0.369], ["Ir", "1b", 0.6288, 0.5, 0.1278], ["Ir", "1b", 0.8773, 0.5, 0.8773], ["Ge", "1a", 0.4998, 0, 0.0003], ["Ge", "1a", 0.7492, 0, 0.749], ["Ge", "1a", 0.9987, 0, 0.4992], ["Ge", "1b", 0.3734, 0.5, 0.6235], ["Si", "1a", 0.249, 0, 0.248], ["Si", "1b", 0.1236, 0.5, 0.8751], ["Si", "1b", 0.6236, 0.5, 0.3729], ["Si", "1b", 0.8757, 0.5, 0.1247]]}}, "notes_on_the_results": {"notes": ["No moments survive from a start with parallel spins.", "The band gap is indirect, from the zone-boundary point k = (0.5, 0.5, −0.5) to the zone-boundary point k = (0, 0.5, 0). The least direct gap lies at a point near k = (0.09, 0.5, −0.09). Here k is in the reciprocal axes of the conventional cell."]}, "run_times": {"relaxation_and_ground_state": ["The learned potential PET-MAD, first guess at the structure, which DFT may not use (24 atoms): 10 s on 4 vCPUs (Intel Xeon).", "r²SCAN single point, 2 runs (24 atoms): 27 s (36 k-points) and 68 s (24 k-points, spin-polarised) on 4 vCPUs (Intel Xeon).", "r²SCAN single point, 2 runs (24 atoms): 48 s (100 k-points) and 67 s (128 k-points) on 16 vCPUs (Intel Xeon).", "r²SCAN relaxation (24 atoms, 48 k-points, 5 steps): 46 s on 16 vCPUs (Intel Xeon).", "r²SCAN single point with band energies, 3 runs (24 atoms, 60 k-points): from 11 s (bands at 20 k-points) to 1.8 min (bands at 125 k-points) on 16 vCPUs, summing to 2.8 min.", "r²SCAN+SOC single point with band energies (24 atoms, 36 k-points, bands at 13 k-points): 2.4 min on 16 vCPUs (Intel Xeon).", "Together these used 2.2 vCPU-hours."]}}